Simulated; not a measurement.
{"formula": "VSi2", "space_group": "P6_422", "property": "a structure, formation energy and energy above competing phases from up to four learned potentials", "method": {"name": "a look by learned potentials, starting from the crystal as relaxed in r²SCAN", "program": "UPET 0.3.1; MACE 0.3.16; ASE 3.30", "run_in": "the learned potential PET-OMATPES", "as_run": ["Learned potentials relaxed the crystal again, with its symmetry kept, so the structure and all values here come from their relaxations and not from DFT's. They give no moments and no gap. This is PET-OMATPES's structure."], "in_general": "Up to four learned potentials, and not DFT, relax the crystal, its elements and its likeliest competing phases: PET-MAD 1.6 and PET-OMATPES, which learned r²SCAN, and PET-OMat and MACE-MPA-0, which learned PBE. The first that suits it gives the values. None has dispersion or tells magnetic orders apart. For nine in ten dense, nonmagnetic crystals, volume was within 1% of r²SCAN's, and energy above competing phases within 25 meV per atom. ASE relaxes each structure, and our own scripts compare their energies. A gas is taken as a solid, with a fixed correction to r²SCAN's gas in the potentials that learned that functional."}, "notes": ["potential | learned from | space group | volume (Å³ per atom) | formation energy (eV per atom) | height above the lowest mixture (meV per atom)", "Fixed settings of the potentials' relaxations of a crystal and its competing phases, unless a run says otherwise: BFGS moves the atoms and the cell together, in steps of up to 0.15 Å, until the forces are under 0.003 eV/Å or ten energies in a row lie within 0.04 meV per atom. It stops after 300 steps, or fewer in a cell of over 20 atoms, and has then settled only if its energy moved by under 2 meV per atom in the last fifth of those steps."], "caution": "Some of these results are doubtful; see the notes after them.", "values": {"volume_in_a_learned_potential_at_its_own_relaxed_structure_in_Å³_per_atom": 12.53, "formation_energy_in_a_learned_potential_at_its_own_relaxed_structures_in_eV_per_atom": -0.458, "energy_above_competing_phases_in_a_learned_potential_at_its_own_relaxed_structures_in_meV_per_atom": -118}, "structure": {"cell": {"a": 4.53, "c": 6.325}, "sites": [["V", "3c", 0.5, 0, 0], ["Si", "6i", 0.1626, 0.3252, 0]], "relaxed_in": "r²SCAN", "starting_structure": "a measured one from the Crystallography Open Database"}, "notes_on_the_results": {"notes": ["Learned potentials relaxed the crystal again, with its symmetry kept, so the structure and all values here come from their relaxations and not from DFT's. They give no moments and no gap. This is PET-OMATPES's structure.", "Relaxed VSi₂: space group P6_422, 9 atoms in the primitive cell, 12.53 Å³ per atom, 4.73 g/cm³", "{\"group\": \"P6_422\", \"cell\": {\"a\": 4.539, \"c\": 6.32}, \"sites\": [[\"V\", \"3c\", 0.5, 0, 0], [\"Si\", \"6i\", 0.1623, 0.3246, 0]]}", "Neighbours: V has 10 Si (4 at 2.49, 4 at 2.60 and 2 at 2.66 Å) and 4 V at 3.10 Å. Si has 5 Si (2 at 2.46, 1 at 2.55 and 2 at 2.66 Å) and 5 V (2 at 2.49, 2 at 2.60 and 1 at 2.66 Å).", "PET-OMATPES | r²SCAN | P6_422 | 12.53 | −0.458 | −118", "PET-OMat | PBE | P6_422 | 12.81 | −0.482 | −151", "MACE-MPA-0 | PBE | P6_422 | 12.62 | −0.486 | −167", "Each potential's energies are on its own scale. It relaxed the elements too, and the listed phases that were likeliest to compete: 2 compounds of other formulas. In PET-OMATPES the energy above these competing phases is −118 meV per atom, which is the height above the mixture.", "PET-MAD is left out, since it learned from calculations without spin. Given the above, the following numbers count as no result, and can be far off. PET-MAD gave a volume of 12.37 Å³ per atom, a formation energy of −0.461 eV per atom and a height of −117 meV per atom above the lowest mixture.", "In each potential, the lowest mixture is 61% V₆Si₅ (from the Materials Project, space group Ibam) and 39% elemental Si (space group Fd-3m), by atoms.", "Relaxing the crystal took 9 steps in PET-OMATPES (from PET-OMat's result), 9 steps in PET-OMat and 8 steps in MACE-MPA-0."]}, "run_times": {"this_calculation": ["The learned potentials MACE-MPA-0, PET-MAD, PET-OMat and PET-OMATPES, relaxation in each, 8 runs: from 19 s (1 atom) to 33 s (22 atoms) on 4 vCPUs, summing to 3.4 min."]}}